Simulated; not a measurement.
{"formula": "ZrTi2Si", "space_group": "Cmcm", "property": "Bader charges", "method": {"name": "r²SCAN, with Bader's analysis of the density", "program": "our DFT code", "known_error": "In our tests on over 100 crystals, our DFT code's and VASP's mean charges of an element differed by 0.01 e in the median, and by about 0.3 e at most, in perchlorates, where our DFT code's match a calculation with all the electrons."}, "notes": ["A Bader charge is not an oxidation state: in a salt it's usually smaller, and in an alloy it also counts how the atoms share the space.", "Our own script averages the atoms' charges, and gives any maximum of the density on a bond between two like atoms of a non-metal or metalloid to those atoms.", "Electrons between the atoms, as in an electride, count as an atom's unless the density has a maximum there."], "structure": {"cell": {"a": 3.507, "b": 10.197, "c": 7.941}, "sites": [["Zr", "4c", 0, 0.0562, 0.25], ["Ti", "8f", 0, 0.3605, 0.0424], ["Si", "4c", 0, 0.7669, 0.25]], "relaxed_in": "r²SCAN", "starting_structure": "a calculated one from the Alexandria database"}, "values": {"mean_charges_e": {"Zr": 0.89, "Ti": 0.66, "Si": -2.21}, "mean_basin_volumes_Å3": {"Zr": 17.9, "Ti": 14.6, "Si": 23.8}}, "ground_state": {"method": "r²SCAN", "program": "our DFT code", "energy_above_hull_meV_per_atom": 83, "magnetic_order": "none"}, "run_times": {"this_property": ["Our DFT code, r²SCAN single point with Bader charges (8 atoms, 600 k-points): 21 s on 4 vCPUs (AMD EPYC)."]}}